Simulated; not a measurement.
{"formula": "NH4BeCl3", "space_group": "P1", "property": "orbital make-up of the electronic states", "method": {"name": "r²SCAN+rVV10, with Löwdin's projections of the states", "program": "our DFT code", "known_error": "In our tests on 61 crystals, our DFT code and VASP agreed within 0.05 eV on a centre and 1 point on a share nine times in ten, but another choice of orbitals often changes a share by 10 to 60% of itself, and typically moves a centre by 0.1 eV, or by 0.3 for an early metal's d and 0.7 for a metal's p."}, "notes": ["Our DFT code projects the states on free atoms' orbitals, made orthogonal by Löwdin's method, and our own script averages over energy, so counts and shares are approximate.", "A shell's centre is the mean energy of the middle 80% of its filled states, over all its element's atoms, and its marks are the means around their 10% and 90% points. Its count includes its share of the bonds, so a formally empty shell has one too.", "What a shell has below the lowest energy that is counted, as in the 2s bands of N, O and F, is left out, so its count can be short.", "Energies are from the valence-band top, and states are counted down to −12 eV. A shell may have gaps between its marks, so its centre is a mean and needn't be a level. Weight in a distant band can pull a mark far out, and the centre too.", "The shares of the highest filled and the lowest empty state are means over any states that are degenerate with them. Those within 0.3 eV can differ, since a flatter band nearby can outweigh that state.", "The remaining notes are on the crystal's structure and ground state.", "The gap in r²SCAN+rVV10 is typically 20 to 30% too narrow, by our tests."], "caution": "Some of these results are doubtful; see the notes after them.", "values": {"filled_shells": {"N 2p": {"electrons_per_atom": 4.2, "centre_eV": -7.48, "lower_mark_eV": -7.7, "upper_mark_eV": -6.8}, "H 1s": {"electrons_per_atom": 0.5, "centre_eV": -7.47, "lower_mark_eV": -7.7, "upper_mark_eV": -6.6}, "Cl 3p": {"electrons_per_atom": 5.4, "centre_eV": -1.51, "lower_mark_eV": -3.5, "upper_mark_eV": -0.3}}, "shares_within_0.3_eV_of_the_valence_band_top_percent": {"Cl 3p": 99, "the rest": 1}, "shares_within_0.3_eV_of_the_conduction_band_bottom_percent": {"H 1s": 42, "Cl 3p": 2, "the rest": 56}, "shares_of_the_highest_filled_state_percent": {"Cl 3p": 99, "the rest": 1}, "shares_of_the_lowest_empty_state_percent": {"H 1s": 43, "Cl 3p": 1, "the rest": 56}}, "structure": {"cell": {"a": 5.727, "b": 7.334, "c": 11.663, "alpha": 89.32, "beta": 87.02, "gamma": 89.42}, "sites": [["N", "1a", 0, 0, 0], ["N", "1a", -0.1045, 0.4741, 0.4881], ["N", "1a", 0.4567, 0.9618, 0.2712], ["N", "1a", 0.4401, 0.488, 0.7872], ["H", "1a", -0.0155, 0.9306, 0.0771], ["H", "1a", 0.1449, 0.0805, -0.0003], ["H", "1a", 0.3152, 1.0477, 0.2772], ["H", "1a", 0.0294, 0.5664, 0.4847], ["H", "1a", -0.0984, 0.3983, 0.4141], ["H", "1a", 0.4335, 0.8614, 0.3327], ["H", "1a", 0.606, 1.0349, 0.2842], ["H", "1a", 0.4309, 0.5781, 0.7197], ["H", "1a", 0.4695, 0.9043, 0.1913], ["H", "1a", 0.4289, 0.5605, 0.8626], ["H", "1a", 0.3032, 0.3987, 0.7853], ["H", "1a", 0.5954, 0.4159, 0.782], ["H", "1a", 0.852, 0.0789, -0.0095], ["H", "1a", 0.9141, 0.3874, 0.5568], ["H", "1a", 0.7383, 0.5431, 0.4957], ["H", "1a", 1.0174, -0.092, 0.9338], ["Be", "1a", -0.1649, 0.989, 0.7083], ["Be", "1a", 0.2053, 0.6079, 0.135], ["Be", "1a", 0.4928, 0.9796, 0.5655], ["Be", "1a", 0.7065, 0.3555, 0.1399], ["Cl", "1a", 0.4174, 0.7424, 0.0211], ["Cl", "1a", 0.4443, 0.4813, 0.2392], ["Cl", "1a", 0.3714, 0.2032, 0.4956], ["Cl", "1a", 0.4762, 0.9924, 0.7416], ["Cl", "1a", 0.3895, 0.7275, 0.5176], ["Cl", "1a", 0.5265, 0.2141, 0.0275], ["Cl", "1a", 0.8939, 0.2181, 0.2554], ["Cl", "1a", 0.9699, 0.4763, 0.0364], ["Cl", "1a", 0.8522, 0.9734, 0.5324], ["Cl", "1a", 0.9441, 0.2375, 0.7553], ["Cl", "1a", 0.9562, 0.7601, 0.7758], ["Cl", "1a", 0.9987, 0.7536, 0.2432]], "relaxed_in": "r²SCAN+rVV10", "starting_structure": "a calculated one from the Alexandria database"}, "ground_state": {"method": "r²SCAN+rVV10", "program": "our DFT code", "energy_above_hull_meV_per_atom": 13, "magnetic_order": "none"}, "notes_on_the_results": {"notes": ["The rest of the states lies in shells that aren't named, such as most elements' outer s, or in no orbital, as between the atoms. At the conduction-band bottom it is so large that the named shells are a poor description.", "The remaining notes are on the crystal's structure and ground state.", "The crystal's relaxation moved far from the starting structure."]}, "run_times": {"this_property": ["Our DFT code, r²SCAN+rVV10 single point with density of states (36 atoms, 60 k-points, 400-point k-mesh for the density of states): 4.7 min on 16 vCPUs (Intel Xeon)."]}}